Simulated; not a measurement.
{"material": "amorphous SiO₂/largely crystalline HfO₂ with an oxide layer of 50% Ag and 50% Sr, at 10.9×10¹⁴ cations/cm²", "family": "thinner and thicker dipole layers between amorphous silica and largely crystalline hafnia", "design": {"dopant": "Ag", "codopant": "Sr", "share": 50, "cations": 12}, "added_cations_1e14_per_cm2": {"Ag": 5.44, "Sr": 5.44}, "method": "Learned potentials made this structure. NEP89 quenched the two films, and PET-MAD relaxed them, and then, with every mass set to 25 u, melted the middle of the stack at 5000 K, held it at 3200 K for 4.5 ps, cooled it to 1400 K in 9 ps and then to 100 K, and relaxed it. r²SCAN at 500 eV (PAW, Γ point, dipole correction) then relaxed it for up to 12 steps, towards 0.12 eV/Å. Atoms tagged 0 stayed where the potentials put them, and those tagged 2 moved as one body. The undoped stacks' and crystalline oxides' values were calculated beforehand in the DFT code, with the same PAW files. A threshold shift is the vacuum step of a blank, which is the same stack with a layer of HfO₂, less this stack's. The blank's layer has as many cations as this one. What HSE06 adds to the blank is taken from a blank with eight. No cell was tested for whether bonds still join the silica to the hafnia.", "check_against_measurements": "At this dose the method failed its check. With La, Al and Y, mean shifts from the blank were 0.37 V off, where predicting no shift gives 0.29, though the three came out in the measured order. From the stack with no layer, which wasn't the check's zero, they were 0.20 V off. The measured values were interpolated or scaled from other doses, and the other elements and quantities are unchecked at this one. No measured shift was compared for Ag. Measured with Sr alone, in other stacks: the most negative of five caps of unknown dose (Kirsch et al., Applied Physics Letters, 2008), whose shifts were 0.25 to 0.6 V in size (Sivasubramani et al., VLSI Symposium 2007).", "limits": "There is no silicon channel, gate metal or fixed charge, and the layer was put at the interface by hand. The potentials have no explicit long-range electrostatics. PET-MAD's energies favour large dipoles more than r²SCAN's do, so it probably exaggerates differences between layers. The slab's free faces can set its gap. The melt's height is fixed by an assumed volume for each oxide, which the added thickness mostly repeats.", "note": "This is one small glass. Its step scatters from glass to glass by 0.6 to 1.2 V, depending on the layer, so only the mean of many is a prediction. A state's shares are as the DFT code divides it among the atoms, and another division would give other shares.", "zero_of_the_shifts": "The blank only adds HfO₂ to HfO₂, which should shift nothing, yet its vacuum step lies 0.41 ± 0.05 V from that of the stack with no layer, for an unknown cause. So the zero of these shifts is unsure by about that much, and those from the blank were mostly more negative than the measured ones.", "threshold_shift_of_all_cells_V": {"mean": -1.502, "standard_error": 0.084, "cells": 121, "mean_from_the_stack_with_no_layer": -1.075}, "r2SCAN": {"vacuum_step_hafnia_less_silica_eV": -0.41, "slab_gap_eV": 2.283, "highest_filled_state_shares": {"Si": 0.0, "O": 0.51, "Hf": 0.03, "Ag": 0.45, "Sr": 0.01}, "lowest_empty_state_shares": {"Si": 0.04, "O": 0.42, "Hf": 0.02, "Ag": 0.48, "Sr": 0.04}, "threshold_shift_V": -1.388, "largest_force_left_eV_per_angstrom": 0.065, "dopants": {"Ag": {"effective_coordination_number": 3.06, "oxygen_bond_angstrom": 2.266, "share_of_its_oxygens_on_Si": 0.47, "share_of_its_oxygens_on_Hf": 0.53}, "Sr": {"effective_coordination_number": 5.6, "oxygen_bond_angstrom": 2.54, "share_of_its_oxygens_on_Si": 0.55, "share_of_its_oxygens_on_Hf": 0.45}}, "Si_O_Si_bridges": 45, "oxygens_on_one_Si": 7, "O_O_bonds": 0}, "structure_from_the_learned_potentials": {"cell_angstrom": [10.5, 10.5, 31.0], "elements": "Si O Si O O O O Si Si Si O Si Si O O O O O Si O O O Si Si O O Si O O Si Si O Si O O O O O Si O O Si O O O O O Si Si O O O O Si Si O O O O O O Si Si O O O O Si O Si O O O Hf Hf O Hf Hf O Hf Hf O O O O O O O O O Hf Hf Hf O O O O O O O Hf Hf Hf Hf O O O O Hf O O O Hf O O Hf O O O O O Hf O O O O O Hf O O O O Hf O Hf Hf Hf Hf O O O O O Hf Ag Ag Ag O O O Ag O O O Sr Sr O Sr Ag O O Ag Sr Sr Sr", "tags": "111110010000110110011101010101100001001110000101001011000001110010111011222111211211211111222111121211121212111112122212112122121112111112111221111111111111111111111", "positions_angstrom": [[6.418, 7.005, 10.042], [9.861, 9.042, 12.632], [0.666, 4.019, 10.808], [3.114, 1.379, 12.412], [7.25, 0.457, 10.262], [4.228, 0.771, 6.44], [3.615, 0.023, 8.795], [0.174, 6.863, 10.528], [8.544, 1.323, 6.556], [1.654, 8.799, 7.06], [7.317, 7.693, 6.537], [6.32, 3.353, 6.592], [7.051, 5.906, 12.937], [7.156, 3.251, 10.577], [10.498, 6.438, 8.981], [6.452, 6.169, 11.422], [9.245, 6.994, 11.25], [3.289, 8.769, 6.891], [4.272, 9.977, 7.41], [6.611, 8.533, 10.539], [0.691, 0.483, 12.67], [7.906, 7.233, 13.46], [1.027, 1.058, 6.271], [5.859, 3.099, 9.648], [3.034, 5.487, 8.457], [4.781, 2.171, 10.44], [7.544, 6.204, 7.18], [0.989, 8.263, 10.941], [8.376, 9.32, 8.42], [4.645, 1.474, 11.912], [8.392, 3.441, 11.62], [3.107, 3.1, 7.566], [0.102, 6.146, 7.402], [7.594, 2.522, 6.007], [7.888, 10.376, 6.14], [9.593, 3.862, 10.575], [9.104, 5.886, 6.873], [1.35, 9.315, 8.602], [1.635, 1.811, 12.895], [9.756, 10.409, 10.344], [0.947, 5.586, 11.175], [2.081, 4.222, 8.101], [1.308, 1.248, 7.877], [0.946, 4.78, 7.094], [2.177, 1.953, 5.493], [1.2, 3.144, 12.05], [8.712, 1.345, 8.2], [6.62, 9.936, 11.382], [7.343, 9.203, 7.14], [6.665, 4.953, 6.6], [5.47, 2.136, 13.106], [1.139, 9.95, 6.013], [5.015, 10.375, 11.546], [4.029, 5.662, 9.748], [8.544, 0.18, 9.324], [5.803, 9.532, 7.532], [6.145, 2.661, 8.07], [0.892, 7.412, 6.752], [7.179, 6.339, 8.759], [8.14, 4.709, 12.675], [1.456, 3.615, 9.462], [0.343, 9.866, 11.438], [2.012, 0.276, 8.988], [4.918, 3.121, 5.755], [3.486, 5.905, 11.229], [10.025, 1.533, 5.911], [1.743, 0.172, 10.564], [9.429, 7.468, 12.843], [5.142, 4.53, 9.554], [3.613, 2.255, 6.266], [4.857, 7.082, 9.464], [7.174, 9.953, 12.852], [2.023, 9.636, 23.658], [9.029, 7.965, 24.788], [0.29, 5.528, 23.18], [0.262, 6.677, 21.162], [9.098, 2.651, 22.641], [8.888, 1.388, 17.322], [9.038, 4.539, 23.685], [4.358, 5.623, 19.319], [5.582, 7.98, 21.046], [7.28, 6.72, 24.916], [2.702, 6.523, 15.515], [7.323, 1.034, 22.404], [5.527, 1.573, 24.362], [9.259, 9.893, 20.071], [5.928, 4.485, 18.99], [7.02, 6.225, 21.267], [2.054, 1.793, 20.568], [0.588, 4.453, 17.171], [3.77, 0.238, 24.195], [7.271, 0.237, 24.207], [5.526, 7.974, 24.782], [5.459, 10.044, 19.995], [3.8, 3.591, 22.122], [5.327, 7.301, 19.21], [0.171, 6.959, 17.472], [3.781, 9.16, 25.498], [8.457, 7.243, 18.703], [9.03, 1.569, 24.378], [0.165, 0.757, 20.276], [1.889, 6.029, 17.228], [3.414, 0.114, 20.496], [3.79, 5.532, 23.178], [3.712, 6.1, 21.198], [2.028, 1.573, 24.36], [8.317, 5.54, 16.303], [2.018, 7.066, 22.981], [7.455, 3.605, 19.865], [3.879, 1.046, 22.312], [7.255, 0.751, 18.432], [7.382, 8.789, 21.188], [2.049, 2.646, 22.55], [5.54, 4.546, 23.675], [1.599, 2.268, 14.439], [0.268, 0.235, 24.205], [5.52, 7.065, 22.976], [3.779, 6.718, 24.919], [8.661, 2.356, 15.645], [0.275, 9.155, 25.507], [6.038, 2.139, 20.553], [7.39, 0.26, 20.484], [7.269, 9.158, 25.507], [2.518, 6.924, 19.026], [2.039, 4.543, 23.677], [0.28, 6.714, 24.925], [7.351, 3.654, 22.106], [7.294, 5.53, 23.178], [0.318, 3.659, 22.127], [8.335, 3.355, 18.097], [1.554, 9.612, 20.364], [5.528, 9.638, 23.646], [5.351, 0.303, 17.793], [5.167, 1.862, 16.609], [9.355, 5.408, 17.933], [8.734, 7.129, 20.647], [5.544, 2.606, 22.511], [2.025, 7.968, 24.787], [3.306, 4.68, 17.917], [0.148, 1.34, 18.344], [0.225, 1.126, 22.37], [9.032, 7.062, 22.98], [9.023, 9.632, 23.661], [2.052, 7.607, 20.858], [4.417, 4.353, 12.828], [3.632, 2.043, 15.155], [4.152, 7.924, 15.937], [8.893, 2.315, 12.582], [5.594, 9.335, 16.488], [10.436, 6.586, 13.699], [10.228, 9.018, 18.089], [3.706, 8.77, 21.373], [8.953, 10.126, 16.387], [8.91, 5.07, 19.987], [3.446, 8.6, 10.826], [9.011, 0.497, 14.008], [5.993, 5.476, 14.048], [9.964, 4.193, 14.585], [2.225, 6.197, 13.358], [8.897, 1.984, 20.597], [3.504, 0.513, 18.533], [5.767, 0.092, 14.528], [6.592, 3.865, 16.07], [7.754, 7.962, 16.383], [2.203, 2.539, 17.914]]}, "structure_after_r2SCAN": {"cell_angstrom": [10.5, 10.5, 31.0], "elements": "Si O Si O O O O Si Si Si O Si Si O O O O O Si O O O Si Si O O Si O O Si Si O Si O O O O O Si O O Si O O O O O Si Si O O O O Si Si O O O O O O Si Si O O O O Si O Si O O O Hf Hf O Hf Hf O Hf Hf O O O O O O O O O Hf Hf Hf O O O O O O O Hf Hf Hf Hf O O O O Hf O O O Hf O O Hf O O O O O Hf O O O O O Hf O O O O Hf O Hf Hf Hf Hf O O O O O Hf Ag Ag Ag O O O Ag O O O Sr Sr O Sr Ag O O Ag Sr Sr Sr", "tags": "111110010000110110011101010101100001001110000101001011000001110010111011222111211211211111222111121211121212111112122212112122121112111112111221111111111111111111111", "positions_angstrom": [[6.387, 7.059, 9.989], [9.855, 9.045, 12.589], [0.607, 4.047, 10.755], [3.072, 1.457, 12.376], [7.241, 0.492, 10.231], [4.228, 0.771, 6.44], [3.615, 0.023, 8.795], [0.171, 6.882, 10.515], [8.544, 1.323, 6.556], [1.654, 8.799, 7.06], [7.317, 7.693, 6.537], [6.32, 3.353, 6.592], [6.982, 5.968, 12.875], [7.109, 3.26, 10.536], [10.498, 6.438, 8.981], [6.398, 6.233, 11.365], [9.221, 7.033, 11.184], [3.289, 8.769, 6.891], [4.272, 9.977, 7.41], [6.541, 8.592, 10.476], [0.687, 0.48, 12.638], [7.86, 7.282, 13.372], [1.027, 1.058, 6.271], [5.814, 3.125, 9.614], [3.034, 5.487, 8.457], [4.694, 2.21, 10.349], [7.544, 6.204, 7.18], [0.997, 8.27, 10.924], [8.376, 9.32, 8.42], [4.59, 1.551, 11.84], [8.346, 3.504, 11.545], [3.107, 3.1, 7.566], [0.102, 6.146, 7.402], [7.594, 2.522, 6.007], [7.888, 10.376, 6.14], [9.529, 3.982, 10.499], [9.104, 5.886, 6.873], [1.35, 9.315, 8.602], [1.572, 1.841, 12.835], [9.76, 10.42, 10.328], [0.941, 5.596, 11.149], [2.081, 4.222, 8.101], [1.308, 1.248, 7.877], [0.946, 4.78, 7.094], [2.177, 1.953, 5.493], [1.118, 3.148, 11.978], [8.712, 1.345, 8.2], [6.571, 9.985, 11.332], [7.343, 9.203, 7.14], [6.665, 4.953, 6.6], [5.447, 2.269, 12.971], [1.139, 9.95, 6.013], [4.979, 10.453, 11.506], [4.037, 5.706, 9.71], [8.544, 0.18, 9.324], [5.803, 9.532, 7.532], [6.145, 2.661, 8.07], [0.892, 7.412, 6.752], [7.179, 6.339, 8.759], [8.03, 4.734, 12.618], [1.426, 3.614, 9.439], [0.349, 9.861, 11.415], [2.012, 0.276, 8.988], [4.918, 3.121, 5.755], [3.476, 5.981, 11.172], [10.025, 1.533, 5.911], [1.747, 0.169, 10.558], [9.393, 7.482, 12.786], [5.144, 4.574, 9.519], [3.613, 2.255, 6.266], [4.839, 7.124, 9.389], [7.129, 9.95, 12.796], [1.816, 9.665, 23.287], [8.822, 7.994, 24.417], [0.083, 5.557, 22.809], [0.074, 6.724, 20.794], [8.895, 2.685, 22.279], [8.694, 1.422, 17.056], [8.832, 4.568, 23.314], [4.186, 5.68, 18.933], [5.375, 8.003, 20.685], [7.073, 6.749, 24.545], [2.548, 6.687, 15.226], [7.098, 1.075, 22.042], [5.32, 1.601, 23.991], [9.073, 9.895, 19.756], [5.767, 4.554, 18.585], [6.797, 6.247, 20.887], [1.848, 1.829, 20.214], [0.427, 4.498, 16.88], [3.563, 0.266, 23.824], [7.064, 0.265, 23.836], [5.32, 8.002, 24.41], [5.259, 10.084, 19.674], [3.587, 3.63, 21.751], [5.139, 7.361, 18.825], [-0.016, 7.003, 17.122], [3.575, 9.188, 25.127], [8.29, 7.275, 18.376], [8.823, 1.598, 24.007], [-0.034, 0.766, 19.944], [1.713, 6.102, 16.892], [3.212, 0.144, 20.146], [3.583, 5.56, 22.807], [3.549, 6.145, 20.82], [1.822, 1.602, 23.989], [8.192, 5.547, 16.011], [1.811, 7.095, 22.61], [7.244, 3.669, 19.544], [3.664, 1.084, 21.95], [7.074, 0.775, 18.146], [7.173, 8.809, 20.851], [1.846, 2.678, 22.191], [5.333, 4.574, 23.304], [1.479, 2.311, 14.371], [0.062, 0.264, 23.834], [5.313, 7.094, 22.605], [3.572, 6.747, 24.548], [8.492, 2.383, 15.391], [0.068, 9.184, 25.136], [5.813, 2.203, 20.188], [7.21, 0.274, 20.157], [7.062, 9.186, 25.136], [2.333, 6.961, 18.672], [1.832, 4.572, 23.306], [0.073, 6.743, 24.554], [7.143, 3.685, 21.755], [7.088, 5.558, 22.807], [0.114, 3.69, 21.756], [8.165, 3.389, 17.814], [1.354, 9.637, 20.006], [5.322, 9.666, 23.275], [5.183, 0.307, 17.533], [5.12, 1.873, 16.329], [9.203, 5.447, 17.647], [8.54, 7.174, 20.308], [5.333, 2.639, 22.151], [1.819, 7.997, 24.416], [3.153, 4.739, 17.517], [-0.03, 1.373, 18.031], [0.028, 1.162, 22.014], [8.826, 7.09, 22.609], [8.816, 9.661, 23.29], [1.86, 7.646, 20.502], [4.354, 4.377, 12.809], [3.49, 2.141, 15.062], [4.024, 8.029, 15.656], [8.921, 2.374, 12.452], [5.486, 9.344, 16.26], [10.38, 6.562, 13.607], [10.156, 9.078, 17.707], [3.504, 8.803, 21.018], [8.778, 10.157, 16.132], [8.729, 5.11, 19.693], [3.463, 8.596, 10.895], [8.974, 0.525, 13.851], [5.881, 5.619, 13.964], [9.877, 4.186, 14.441], [2.214, 6.18, 13.18], [8.695, 2.007, 20.255], [3.31, 0.559, 18.19], [5.749, 0.303, 14.429], [6.431, 3.922, 15.871], [7.597, 7.97, 16.084], [1.988, 2.623, 17.691]]}, "run_times": ["melt and quench of 2 cells with the learned potential PET-MAD, 64 runs (165 atoms): 2,866 to 7,043 s each on 4 vCPUs (AMD EPYC, Intel Xeon).", "r²SCAN relaxation, 124 runs (165 atoms): 115 to 1,288 s each on 16 vCPUs (AMD EPYC, Intel Xeon).", "HSE06 single point, 4 runs (165 atoms): 513 to 999 s each on 16 vCPUs (AMD EPYC, Intel Xeon)."]}